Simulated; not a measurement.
{"formula": "Er2Fe12P7", "space_group": "Pm", "property": "magnetic moments under pressure", "method": {"name": "r²SCAN, from cells of slightly less and more volume with the shape and atoms relaxed, at 0 K", "program": "our DFT code", "known_error": "In our tests of r²SCAN on three strongly magnetic metals, the net moment's fall with pressure was within 12% of the measured one in two of them, but three times too small in YFe₂, and in 29 crystals whose d ln m/d ln V was 1 or more, another meta-GGA found no magnetic order in half, and typically differed by a factor of two in the rest; none of those tests used our PAW files with 4f in the core."}, "notes": ["The remaining notes are on the crystal's structure and ground state.", "Er is calculated as trivalent, with its 4f electrons held in the core, so their moment and levels are left out. Its PAW file is pslibrary's, regenerated with an added f projector that was set by agreement with VASP.", "r²SCAN puts the magnetic metals Cr, Fe and Co too low in energy beside many of their compounds, so one that has been made can seem unstable, most of all where that element is among its competing phases.", "r²SCAN can give a metal moments that are too large, or that the real one lacks, and can choose the wrong order."], "caution": "The crystal's structure or ground state is in some doubt; see the notes after the results.", "structure": {"cell": {"a": 9.219, "b": 3.572, "c": 9.259, "beta": 119.3}, "sites": [["Er", "1a", 0, 0, 0], ["Er", "1b", 0.3323, 0.5, 0.6714], ["Fe", "1a", 0.0896, 0, 0.3844], ["Fe", "1a", 0.2938, 0, 0.9075], ["Fe", "1a", 0.3874, 0, 0.215], ["Fe", "1a", 0.6178, 0, 0.7128], ["Fe", "1a", 0.7784, 0, 0.1751], ["Fe", "1a", 0.8217, 0, 0.6101], ["Fe", "1b", 0.0491, 0.5, 0.7663], ["Fe", "1b", 0.2304, 0.5, 0.2852], ["Fe", "1b", 0.5488, 0.5, 0.129], ["Fe", "1b", 0.5774, 0.5, 0.4697], ["Fe", "1b", 0.7075, 0.5, 0.9431], ["Fe", "1b", 0.8972, 0.5, 0.4327], ["P", "1a", 0.0849, 0, 0.6351], ["P", "1a", 0.3749, 0, 0.459], ["P", "1a", 0.5444, 0, 0.9284], ["P", "1a", 0.6687, 0, 0.3379], ["P", "1b", 0.2517, 0.5, 0.0341], ["P", "1b", 0.7955, 0.5, 0.752], ["P", "1b", 0.9414, 0.5, 0.2016]], "relaxed_in": "r²SCAN", "starting_structure": "a calculated one from the Materials Project"}, "values": {"log_moment_slope_with_log_volume": 2.27, "hydrostatic_bulk_modulus_GPa": 122}, "ground_state": {"method": "r²SCAN", "program": "our DFT code", "energy_above_hull_meV_per_atom": 27, "magnetic_order_without_4f_moments": "ferrimagnetic", "kind_of_order_is_decided_in_this_method": false}, "notes_on_the_results": {"notes": ["With 2% less and more volume (steps of 0.02 in ln V), and the shape and atoms relaxed, in the same magnetic order, the pressure changes by +2.68 and −2.21 GPa, which is a bulk modulus of 122 GPa. Each 1% of volume changes a by 0.33%, b by 0.34% and c by 0.31%, and the angles too.", "The integral of the spin density's size, which is 1.38 μB per atom, changes by −4.32% when squeezed and by +4.78% when stretched, so d ln m/d ln V is 2.27. The net moment changes by −0.343 and +0.642 μB per formula unit.", "The remaining notes are on the crystal's structure and ground state.", "The crystal's relaxation began in space group P-6 with 21 atoms in the primitive cell, and didn't keep that symmetry.", "The magnetic order is undecided, since the runs disagree on how the lowest states rank.", "A non-collinear magnetic order, of which none was calculated, is likely to be lower."]}, "run_times": {"this_property": ["Our DFT code, r²SCAN relaxation in a fixed cell, 9 runs (21 atoms, 336 k-points, spin-polarised): from 5.0 min (6 steps) to 19 min (7 steps) on 16 vCPUs, summing to 81 min."]}}